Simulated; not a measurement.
{"reaction": "[Cd(H₂O)₇]²⁺ + C₂H₇NO ⇌ [Cd(C₂H₇NO)(H₂O)₄]²⁺ + 3 H₂O", "what": "Binding of C₂H₇NO, to give Cd(II) with 1 × ethanolamine, at a net charge of +2", "ligand": {"name": "ethanolamine", "as_a_neutral_molecule": "C₂H₇NO", "SMILES_without_its_movable_protons,_and_with_its_donors_numbered": "[NH2:1]CC[O-:2]"}, "about": "An equilibrium in water at 25 °C and infinite dilution, of the sort that decides what wet etches, cleans and polishes dissolve and keep in solution. A complex here has one central atom, and is given in its lowest form found, with whatever number of bound waters that has. Ions and ligands are crossed to fill series, so many of these species would really precipitate, polymerise or react further, or form too slowly to be seen, and none of that is considered.", "series": ["Binding of C₂H₇NO, to give M(II) with 1 × ethanolamine, at a net charge of +2", "Binding of L, with a charge of 0, to give Cd(II) with 1 × L, at a net charge of +2", "Binding of C₂H₇NO, to give Cd(II) with n × ethanolamine, at a net charge of +2"], "method": {"solvent": "There are two models of the water, both inside a continuum. The fuller one gives each solute 12 explicit outer waters, beyond any that are bound to its centre. The other has no outer waters. The continuum has no hydrogen bonds, and hydrates small or highly charged ions too weakly, so without outer waters a reaction that neutralises charge is often too favourable by many powers of ten.", "structures": "The learned potential OrbMol-v2, with a cheap continuum and corrections from DFT, searched the number of bound waters, the donors, the protons' places, the shape and the conformation. The lowest forms were then relaxed in B3LYP-D4 by PySCF, in C-PCM water with SMD's radii, with def2-SVP on H to F, def2-TZVP on heavier atoms (less the main groups' f functions), and diffuse functions on N, chalcogens and halogens. They were ranked by their free energy in ωB97M-V, the main method, less 8 kJ/mol for each bound water, which is our estimate of its gain from outer waters. The lowest was given outer waters, as were any close second and any likely form with one or two more bound waters, which may last only among outer ones. The lowest of those was then taken, by that method and the potential's vibrations, or by DFT's own where those were in doubt. It's used in every method. The model with no outer waters uses the form from which that cluster was begun, which needn't be its own lowest. Except under its clusters, a species is described below as it is with no outer waters.", "outer_waters": "The learned potential searched about 250 arrangements of the outer waters on that form, and B3LYP-D4 relaxed the whole of the likeliest cluster in which the solute keeps its protons and ligands. Its vibrations are from one-sided differences of DFT's forces, less the potential's estimate of their anharmonic error. A solute X has the chemical potential of X(H₂O)₁₂, less that of (H₂O)₁₂ at a twelfth of the liquid's concentration. One minimum so stands for the liquid's many arrangements. Bound waters may come off as it relaxes, which leaves more than 12 outer ones, and those further ones are subtracted at water's own chemical potential. The solute's conformation isn't searched again among the waters, so it may keep an inner hydrogen bond that they would really open. A free ligand, or an ion with only water's ligands, usually has the mean of two or three independent searches. Any CCSD(T) value with outer waters is ωB97M-V's, plus what CCSD(T) changes in the reaction without them, in which each proton is for this counted as H₃O⁺ less H₂O. There is none if a species has another form among the waters.", "free_energies": "All methods share the terms for nuclear motion: a rigid rotor with B3LYP-D4's unscaled harmonic vibrations, from differences of its forces, with Grimme's free-rotor entropy for modes under about 100 cm⁻¹. Small imaginary wavenumbers, which waters' nearly free turns often give, count as real. The terms include the spin's multiplicity and the symmetry number, which for a complex and its clusters is that of its donors on the nearest ideal polyhedron, halved if it's chiral and its ligand isn't. A linear complex has the whole molecule's, if that is larger. Other forms, conformers and orbital degeneracy aren't counted. Solutes are at 1 mol/L, and water is the pure liquid.", "energies": "Final energies are single points by PySCF, in the def2-TZVPD basis with density fitting, in SMD's continuum of water at 25 °C, with SMD18's radii for Br and I and at least 2 Å for each metal. Elements past Kr have def2's scalar-relativistic core potentials, and there is no other relativity, no spin–orbit coupling and no counterpoise correction. The second continuum is C-PCM, with 1.2 times the van der Waals radii (1.32 Å for H, and at least 2.4 Å for metals) and no surface tensions. The values in a vacuum are on the same structures. There most ions with two or more negative charges don't bind their last electrons, which only the basis holds in. CCSD(T) is a composite estimate of its basis limit in a vacuum, with ωB97M-V's solvation energy added: Hartree–Fock in quadruple zeta, MP2's correlation extrapolated from triple and quadruple zeta (both by PySCF), and Psi4's DLPNO-CCSD(T) less its local MP2 in triple zeta, with its normal cut-offs, but for a tight one on pairs and looser ones on triples. The bases are jun-cc-pV(n+d)Z for H, B to F and Al to Cl, cc-pwCVnZ for the d block, and aug-cc-pwCVnZ less its highest diffuse shell for the heavier p block, with core potentials from Cu on. The d block's outer cores and the heavier p block's d shells are correlated, and other cores are frozen. On 14 small reactions of ours, the local approximation was 0.014 eV (0.6% of their mean size) from canonical CCSD(T) on average, and at most 0.04 eV (3%), and bound every complex a little too weakly.", "water": "With outer waters, a water molecule's chemical potential is the step from (H₂O)₁₂ to (H₂O)₁₃, by the means of about 16 searches of each. Without them, it's that of one molecule in the continuum, at 55.34 mol/L.", "properties": "Charges, spins and Wiberg's bond orders are of ωB97M-V's orbitals in SMD, in intrinsic atomic orbitals that are built on the free atoms' Hartree–Fock orbitals. The frontier levels are that calculation's too, where the lowest empty one is often a diffuse state, and the dipole is about the centre of mass.", "tests": "Of 464 species that were searched again with twice the starts, 13 came out over 14 kJ/mol lower with outer waters, which is 2.5 powers of ten in a constant, and 13 as much higher. The largest fall was 25 kJ/mol. Of 925 searches of outer waters on ions that had several, 1 ended over 25 kJ/mol above their middle one, or the lower of two. Such a stray is left out, but wouldn't be noticed in a complex with a ligand, which nearly always has only one. In 189 reactions with no outer waters, ωB97M-V/def2-QZVPPD was 2.9 kJ/mol from the main method on average (4.2% of their free energies' mean size). In 189 reactions with no outer waters, ωB97M-V by Psi4 was 0.9 kJ/mol from the main method on average (1.3% of their free energies' mean size).", "runs": "The runs below include those on rival forms, whose warnings needn't apply to the forms that are used."}, "results": [{"model": "with 12 outer waters", "equation": "[Cd(H₂O)₇]²⁺ + C₂H₇NO ⇌ [Cd(C₂H₇NO)(H₂O)₄]²⁺ + 3 H₂O", "known_error": "Against 553 binding constants that were measured, or follow from measured constants, ωB97M-V's values with 12 outer waters were 2.5 powers of ten off on average (50% of their mean size), with a mean error of +1.8. The other methods' average misses were: PBE0-D3(BJ) 3.3, r²SCAN-D4 2.9, CCSD(T) 2.5 (on 131). Between like-charged cases that differ only in the ion or the ligand, the 2741 changes were off by 67% of their measured mean size, and 92% of the 1754 of a power of ten or more had the right sign. Within one oxidation state, the 2708 changes were off by 67% of their measured mean size, and 92% of the 1736 of a power of ten or more had the right sign. The check of ωB97M-V, whose marks were 2 powers of ten, 50% and 85%, was missed. For the 172 with a ligand that we class, like this one, as binding by two donors, the mean error was +2.3, with a standard deviation of 1.8. For the 78 with this case's charges, the mean error was +2.4, with a standard deviation of 1.8. For the 25 with this ion, the mean error was +1.1, with a standard deviation of 2.6. Too few have this ligand to give an error for those.", "scatter": "Independent searches of one solute's outer waters scatter by about 6 kJ/mol, which here is a standard deviation of about 1.4 in the value.", "log₁₀ K of binding": {"ωB97M-V": 4.7, "PBE0-D3(BJ)": 7.9, "r²SCAN-D4": 4.8, "CCSD(T)": 6.0}, "agreement": "The 4 methods agree in sign, and span 3.2, or 68% of ωB97M-V's value. They share the structures and the model of the water, whose errors aren't in that spread."}, {"model": "with no outer waters", "equation": "[Cd(H₂O)₇]²⁺ + C₂H₇NO ⇌ [Cd(C₂H₇NO)(H₂O)₄]²⁺ + 3 H₂O", "known_error": "Against 553 binding constants that were measured, or follow from measured constants, ωB97M-V's values with no outer waters were 9.3 powers of ten off on average (185% of their mean size), with a mean error of +9.3. The other methods' average misses were: PBE0-D3(BJ) 10.0, r²SCAN-D4 10.1, LC-ωPBE-D3(BJ) 10.4, CCSD(T) 9.1 (on 188). Between like-charged cases that differ only in the ion or the ligand, the 2741 changes were off by 121% of their measured mean size, and 93% of the 1754 of a power of ten or more had the right sign. Within one oxidation state, the 2708 changes were off by 120% of their measured mean size, and 93% of the 1736 of a power of ten or more had the right sign. The check of ωB97M-V, whose marks were 2 powers of ten, 50% and 85%, was missed. For the 172 with a ligand that we class, like this one, as binding by two donors, the mean error was +9.8, with a standard deviation of 4.6. For the 78 with this case's charges, the mean error was +4.3, with a standard deviation of 3.5. For the 25 with this ion, the mean error was +6.9, with a standard deviation of 4.5. Too few have this ligand to give an error for those.", "log₁₀ K of binding": {"ωB97M-V": 7.1, "PBE0-D3(BJ)": 8.6, "r²SCAN-D4": 6.3, "LC-ωPBE-D3(BJ)": 9.6, "CCSD(T)": 8.4}, "agreement": "The 5 methods agree in sign, and span 3.3, or 46% of ωB97M-V's value. They share the structures and the model of the water, whose errors aren't in that spread.", "in_another_continuum": {"ωB97M-V in C-PCM": 8.6}}], "free_energy's_parts_kJ_per_mol": {"ωB97M-V energy in a vacuum": -15.6, "ωB97M-V SMD solvation": 5.7, "B3LYP-D4 nuclear motion, with spin and symmetry": -30.6, "total with no outer waters": -40.5, "ωB97M-V change to the model with outer waters": 13.6, "total with 12 outer waters": -26.9}, "species": [{"species": "[Cd(H₂O)₇]²⁺", "spin": "singlet", "coordination_number": 7, "shape": "capped trigonal prismatic", "bonds_to_the_centre": [{"donor": "H₂O", "B3LYP-D4_lengths_Å": [2.363, 2.377, 2.39, 2.394, 2.402, 2.414, 2.434], "ωB97M-V_bond_orders": [0.1, 0.1, 0.09, 0.09, 0.09, 0.09, 0.08]}], "ωB97M-V_charges_e": {"Cd": 1.61, "H₂O, on average": 0.06}, "most_positive_proton": {"on": "O", "ωB97M-V_charge_e": 0.429, "B3LYP-D4_bond_length_Å": 0.971}, "ωB97M-V_levels_eV": {"highest filled": -11.826, "lowest empty": 0.205}, "ωB97M-V_dipole_D": 5.0, "ωB97M-V_SMD_solvation_energy_kJ_per_mol": -905.4, "CCSD_T1_diagnostic": 0.0099, "B3LYP-D4_zero_point_energy_kJ_per_mol": 440.9, "B3LYP-D4_symmetric_stretch_of_the_bonds_to_the_centre_cm⁻¹": 290, "symmetry_number": 2, "searched": {"relaxations by the learned potential": 264, "constitutions ranked by DFT": 12, "forms that DFT began to relax": 7}, "other_forms": [{"form": "[Cd(H₂O)₆]²⁺", "spin": "singlet", "shape": "octahedral", "donors": {"H₂O": 6}, "free_energy_above_it_with_no_outer_waters_kJ_per_mol": {"ωB97M-V": -4.4, "PBE0-D3(BJ)": -9.8, "r²SCAN-D4": -1.4, "LC-ωPBE-D3(BJ)": -11.4}}, {"form": "[Cd(H₂O)₅]²⁺", "spin": "singlet", "shape": "trigonal bipyramidal", "donors": {"H₂O": 5}, "free_energy_above_it_with_no_outer_waters_kJ_per_mol": {"ωB97M-V": 10.3, "PBE0-D3(BJ)": 2.7, "r²SCAN-D4": 17.3, "LC-ωPBE-D3(BJ)": -0.6}}], "forms_compared_with_outer_waters": {"about": "Each is from its own search, and as DFT left it. Their free energies are by ωB97M-V and the learned potential's vibrations, and are unsure by about 10 kJ/mol. ", "forms": [{"form": "[Cd(H₂O)₇]²⁺", "spin": "singlet", "shape": "capped trigonal prismatic", "donors": {"H₂O": 7}, "free_energy_kJ_per_mol": 0}, {"form": "[Cd(H₂O)₆]²⁺", "spin": "singlet", "shape": "octahedral", "donors": {"H₂O": 6}, "free_energy_kJ_per_mol": 0}]}, "its_clusters_with_outer_waters": [{"hydrogen_bonds_given_to_the_outer_waters": 13, "hydrogen_bonds_taken_from_them": 3, "ωB97M-V_charge_on_them_e": 0.59, "B3LYP-D4_bonds_to_the_centre_Å": {"H₂O": [2.393, 2.398, 2.408, 2.408, 2.417, 2.456, 2.457]}, "ωB97M-V_chemical_potential_less_that_with_no_outer_waters_kJ_per_mol": -9.7}, {"hydrogen_bonds_given_to_the_outer_waters": 14, "hydrogen_bonds_taken_from_them": 4, "ωB97M-V_charge_on_them_e": 0.58, "B3LYP-D4_bonds_to_the_centre_Å": {"H₂O": [2.386, 2.4, 2.403, 2.42, 2.434, 2.437, 2.493]}, "ωB97M-V_chemical_potential_less_that_with_no_outer_waters_kJ_per_mol": -15.1}]}, {"species": "C₂H₇NO", "spin": "singlet", "the_ligands'_movable_protons_are_on": {"alcohol O": 1}, "most_positive_proton": {"on": "O", "ωB97M-V_charge_e": 0.397, "B3LYP-D4_bond_length_Å": 0.97}, "ωB97M-V_most_negative_donor's_charge_e": -0.72, "ωB97M-V_levels_eV": {"highest filled": -9.259, "lowest empty": 1.244}, "ωB97M-V_dipole_D": 1.69, "ωB97M-V_SMD_solvation_energy_kJ_per_mol": -39.8, "CCSD_T1_diagnostic": 0.0097, "B3LYP-D4_zero_point_energy_kJ_per_mol": 255.5, "symmetry_number": 1, "searched": {"relaxations by the learned potential": 132, "constitutions ranked by DFT": 2, "forms that DFT began to relax": 4}, "its_clusters_with_outer_waters": [{"hydrogen_bonds_given_to_the_outer_waters": 1, "hydrogen_bonds_taken_from_them": 3, "ωB97M-V_charge_on_them_e": -0.17, "ωB97M-V_chemical_potential_less_that_with_no_outer_waters_kJ_per_mol": 5.1}, {"hydrogen_bonds_given_to_the_outer_waters": 2, "hydrogen_bonds_taken_from_them": 3, "ωB97M-V_charge_on_them_e": -0.16, "ωB97M-V_chemical_potential_less_that_with_no_outer_waters_kJ_per_mol": 7.3}, {"hydrogen_bonds_given_to_the_outer_waters": 1, "hydrogen_bonds_taken_from_them": 2, "ωB97M-V_charge_on_them_e": -0.12, "ωB97M-V_chemical_potential_less_that_with_no_outer_waters_kJ_per_mol": 11.8}]}, {"species": "[Cd(C₂H₇NO)(H₂O)₄]²⁺", "spin": "singlet", "coordination_number": 6, "shape": "octahedral", "opposite_each_other": ["H₂O and H₂O", "H₂O and alcohol OH of C₂H₇NO", "H₂O and amine N of C₂H₇NO"], "bonds_to_the_centre": [{"donor": "amine N of C₂H₇NO", "B3LYP-D4_lengths_Å": [2.284], "ωB97M-V_bond_orders": [0.2]}, {"donor": "alcohol OH of C₂H₇NO", "B3LYP-D4_lengths_Å": [2.423], "ωB97M-V_bond_orders": [0.08]}, {"donor": "H₂O", "B3LYP-D4_lengths_Å": [2.334, 2.342, 2.374, 2.374], "ωB97M-V_bond_orders": [0.11, 0.1, 0.09, 0.09]}], "ωB97M-V_charges_e": {"Cd": 1.57, "C₂H₇NO": 0.18, "H₂O, on average": 0.06}, "the_ligands'_movable_protons_are_on": {"alcohol O, bound to the centre": 1}, "most_positive_proton": {"on": "O", "ωB97M-V_charge_e": 0.434, "B3LYP-D4_bond_length_Å": 0.971}, "ωB97M-V_levels_eV": {"highest filled": -10.677, "lowest empty": 0.304}, "ωB97M-V_dipole_D": 4.14, "ωB97M-V_SMD_solvation_energy_kJ_per_mol": -847.2, "CCSD_T1_diagnostic": 0.01, "B3LYP-D4_zero_point_energy_kJ_per_mol": 514.9, "symmetry_number": 1, "searched": {"relaxations by the learned potential": 528, "constitutions ranked by DFT": 60, "forms that DFT began to relax": 13}, "other_forms": [{"form": "[Cd(C₂H₇NO)(H₂O)₅]²⁺", "spin": "singlet", "shape": "octahedral", "donors": {"amine N of C₂H₇NO": 1, "H₂O": 5}, "the_ligands'_movable_protons_are_on": {"alcohol O": 1}, "free_energy_above_it_with_no_outer_waters_kJ_per_mol": {"ωB97M-V": 17.5, "PBE0-D3(BJ)": 15.0, "r²SCAN-D4": 12.9, "LC-ωPBE-D3(BJ)": 21.5}}, {"form": "[Cd(C₂H₇NO)(H₂O)₃]²⁺", "spin": "singlet", "shape": "trigonal bipyramidal", "donors": {"amine N of C₂H₇NO": 1, "alcohol OH of C₂H₇NO": 1, "H₂O": 3}, "the_ligands'_movable_protons_are_on": {"alcohol O, bound to the centre": 1}, "free_energy_above_it_with_no_outer_waters_kJ_per_mol": {"ωB97M-V": 10.8, "PBE0-D3(BJ)": 8.1, "r²SCAN-D4": 14.1, "LC-ωPBE-D3(BJ)": 6.8}}], "B3LYP-D4_harmonic_wavenumbers_cm⁻¹": "41i 36 38 42 56 64 67 72 79 84 93 109 116 169 201 223 256 259 295 301 351 378 398 402 410 414 480 482 496 506 513 606 871 886 999 1013 1070 1092 1166 1229 1288 1324 1391 1438 1454 1470 1574 1575 1576 1582 1584 3044 3059 3106 3121 3484 3556 3748 3750 3753 3753 3784 3824 3824 3830 3830", "B3LYP-D4_atoms_Å": "Cd 0.000 0.000 0.000; N 2.273 -0.212 -0.054; C 2.909 1.041 0.410; C 2.242 1.552 1.674; O 0.854 1.795 1.384; H 2.587 -0.442 -0.999; H 2.552 -0.996 0.542; H 2.806 1.789 -0.390; H 3.983 0.898 0.608; H 2.326 0.808 2.484; H 2.728 2.485 1.997; O -0.055 1.413 -1.907; O -0.293 -1.404 1.892; O -2.168 0.764 0.409; O -0.869 -1.765 -1.271; H -0.391 -0.901 2.717; H -2.449 0.594 1.323; H 0.086 2.344 -1.672; H -1.776 -1.591 -1.570; H 0.364 1.938 2.208; H -2.253 1.725 0.291; H -0.912 1.396 -2.363; H -0.361 -1.925 -2.084; H -1.091 -1.954 1.835", "forms_compared_with_outer_waters": {"about": "Each is from its own search, and as DFT left it. Their free energies are by ωB97M-V and the learned potential's vibrations, and are unsure by about 10 kJ/mol. ", "forms": [{"form": "[Cd(C₂H₇NO)(H₂O)₄]²⁺", "spin": "singlet", "shape": "octahedral", "donors": {"amine N of C₂H₇NO": 1, "alcohol OH of C₂H₇NO": 1, "H₂O": 4}, "the_ligands'_movable_protons_are_on": {"alcohol O, bound to the centre": 1}, "free_energy_kJ_per_mol": 0}, {"form": "[Cd(C₂H₇NO)(H₂O)₅]²⁺", "spin": "singlet", "shape": "octahedral", "donors": {"amine N of C₂H₇NO": 1, "H₂O": 5}, "the_ligands'_movable_protons_are_on": {"alcohol O": 1}, "free_energy_kJ_per_mol": 13}]}, "its_clusters_with_outer_waters": [{"hydrogen_bonds_given_to_the_outer_waters": 10, "hydrogen_bonds_taken_from_them": 5, "ωB97M-V_charge_on_them_e": 0.38, "B3LYP-D4_bonds_to_the_centre_Å": {"amine N of C₂H₇NO": [2.292], "alcohol OH of C₂H₇NO": [2.451], "H₂O": [2.333, 2.341, 2.374, 2.391]}, "ωB97M-V_chemical_potential_less_that_with_no_outer_waters_kJ_per_mol": -17.9}], "the_first_cluster's_B3LYP-D4_atoms_Å": "Cd 0.000 0.000 0.000; N 2.209 -0.558 -0.244; C 3.067 0.614 0.019; C 2.645 1.327 1.292; O 1.279 1.741 1.157; H 2.375 -0.914 -1.187; H 2.427 -1.310 0.418; H 2.978 1.301 -0.836; H 4.127 0.326 0.112; H 2.741 0.658 2.162; H 3.291 2.206 1.452; O 0.047 1.279 -2.000; O -0.193 -1.210 2.053; O -1.955 1.082 0.671; O -1.213 -1.692 -1.071; H -0.734 -0.654 2.662; H -2.023 0.956 1.648; H 0.288 2.196 -1.729; H -2.096 -1.304 -1.275; H 0.920 2.051 2.030; H -1.956 2.065 0.526; H -0.839 1.341 -2.450; H -0.789 -1.960 -1.934; H -0.726 -2.020 1.851; O -0.755 4.992 2.446; H -1.149 5.679 3.004; H -0.008 5.424 1.952; O -3.480 -0.175 -1.198; H -3.121 0.303 -0.410; H -4.401 -0.398 -0.998; O -1.463 -3.394 1.063; H -1.456 -2.907 0.204; H -2.400 -3.527 1.274; O 2.396 -2.121 2.452; H 2.334 -3.064 2.659; H 1.463 -1.811 2.409; O 1.798 -0.273 -3.405; H 1.211 0.390 -2.965; H 2.004 0.098 -4.276; O -1.670 0.685 3.353; H -2.305 0.650 4.083; H -1.048 1.432 3.544; O 0.657 3.654 -0.705; H -0.295 3.776 -0.482; H 0.965 3.015 -0.018; O 0.180 2.657 3.437; H 0.765 2.794 4.197; H -0.159 3.555 3.181; O 1.236 5.905 0.843; H 2.130 5.841 1.214; H 1.164 5.149 0.212; O -2.382 1.388 -3.158; H -2.402 0.942 -4.018; H -2.902 0.808 -2.551; O 0.103 -2.402 -3.290; H 0.734 -1.650 -3.431; H -0.439 -2.435 -4.093; O -1.919 3.760 0.307; H -1.665 4.262 1.120; H -2.700 4.204 -0.058"}], "run_times": ["a search by a learned potential (OrbMol-v2, with a cheap continuum), with single points by B3LYP-D4 in C-PCM water in PySCF, 4 runs (3 to 30 atoms): 18 to 650 s each on 8 vCPUs (AMD EPYC).", "relaxation of the likeliest forms by B3LYP-D4 in C-PCM water, in PySCF, 7 runs (16 to 30 atoms): 116 to 898 s each on 8 vCPUs (AMD EPYC, Intel Xeon).", "a search by a learned potential (OrbMol-v2, with a cheap continuum), with single points and forces by B3LYP-D4 in C-PCM water in PySCF, 3 runs (25 to 30 atoms): 228 to 905 s each on 8 vCPUs (AMD EPYC, Intel Xeon).", "relaxation of the likeliest forms by B3LYP-D4 in C-PCM water, in PySCF, 2 runs (3 to 11 atoms): 17 to 141 s each on 4 vCPUs (AMD EPYC, Intel Xeon).", "vibrations by B3LYP-D4 in C-PCM water, in PySCF, 2 runs (3 to 11 atoms): 5 to 93 s each on 4 vCPUs (AMD EPYC).", "def2-TZVPD single points in PySCF, in four functionals in SMD water, and in ωB97M-V also in C-PCM and a vacuum, 13 runs (3 to 27 atoms): 11 to 741 s each on 4 vCPUs (AMD EPYC, Intel Xeon).", "vibrations by B3LYP-D4 in C-PCM water, in PySCF, 7 runs (16 to 27 atoms): 158 to 528 s each on 16 vCPUs (AMD EPYC, Intel Xeon).", "a search of outer waters by a learned potential (OrbMol-v2, with a cheap continuum), 9 runs (47 to 63 atoms): 699 to 1,381 s each on 32 vCPUs (AMD EPYC, Intel Xeon).", "relaxation with outer waters by B3LYP-D4 in C-PCM water, in PySCF, 9 runs (47 to 63 atoms): 500 to 1,435 s each on 16 vCPUs (AMD EPYC, Intel Xeon).", "def2-TZVPD single points in PySCF, in three functionals in SMD water, 4 runs (58 to 63 atoms): 701 to 1,107 s each on 32 vCPUs (AMD EPYC, Intel Xeon).", "def2-TZVPD single points in PySCF, in three functionals in SMD water, 5 runs (47 to 55 atoms): 525 to 1,082 s each on 16 vCPUs (AMD EPYC, Intel Xeon).", "vibrations with outer waters by B3LYP-D4 in C-PCM water, in PySCF, 10 runs (47 to 60 atoms): 1,372 to 2,785 s each on 32 vCPUs (AMD EPYC, Intel Xeon).", "a search for forms with more bound waters by a learned potential (OrbMol-v2, with a cheap continuum), with single points by B3LYP-D4 in C-PCM water in PySCF (30 atoms): 120 s on 8 vCPUs (AMD EPYC)."]}